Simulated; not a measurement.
{"formula": "YAgW2O8", "space_group": "P2/c", "property": "band gap under pressure", "method": {"name": "r²SCAN, from cells of slightly less and more volume with the shape and atoms relaxed, at 0 K", "program": "dft", "known_error": "In our tests of r²SCAN on nine mostly stiff crystals without moments, the gap's dE/d ln V was on average 1.0 eV from the measured one and its dE/dP 7 meV per GPa, though a soft crystal's error per GPa can be many times that."}, "notes": ["The slopes leave out spin–orbit coupling, which can change them.", "The remaining notes are on the crystal's structure and ground state.", "r²SCAN puts Cu's and Ag's filled d levels too high, so such a compound's gap is typically 0.8 to 1.5 eV too narrow, and can close."], "caution": "Some of these results are doubtful; see the notes after them.", "structure": {"cell": {"a": 5.175, "b": 5.803, "c": 11.096, "beta": 113.39}, "sites": [["Ag", "2e", 0, 0.2076, 0.25], ["Y", "2f", 0.5, 0.7809, 0.25], ["W", "4g", 0.2597, 0.3188, 0.0094], ["O", "4g", 0.1349, 0.3917, 0.5932], ["O", "4g", 0.2492, 0.1105, 0.1241], ["O", "4g", 0.2879, 0.1309, 0.8873], ["O", "4g", 0.3814, 0.432, 0.3862]], "relaxed_in": "r²SCAN", "starting_structure": "a calculated one from the Materials Project"}, "values": {"gap_slope_with_pressure_meV_per_GPa": null, "gap_slope_with_log_volume_eV": null, "least_direct_gap_slope_with_log_volume_eV": null, "hydrostatic_bulk_modulus_GPa": 93.6}, "ground_state": {"method": "r²SCAN", "program": "dft", "energy_above_hull_meV_per_atom": 24, "band_gap_eV": 2.23, "band_gap_with_spin_orbit_eV": 2.18, "magnetic_order": "none"}, "notes_on_the_results": {"notes": ["With 2% less and more volume (steps of 0.02 in ln V), and the shape and atoms relaxed, the pressure changes by +2.11 and −1.64 GPa, which is a bulk modulus of 93.6 GPa. Each 1% of volume changes a by 0.03%, b by 0.73% and c by 0.44%, and the angles too.", "The r²SCAN gap changes by −14 meV when squeezed and by +22 meV when stretched. Those make no single slope. The squeezed side alone gives a dE/d ln V of 0.69 eV and the stretched side 1.12, and neither counts as a result.", "The least direct gap changes by −19 meV when squeezed and by +11 meV when stretched. Those make no single slope. The squeezed side alone gives a dE/d ln V of 0.95 eV and the stretched side 0.53, and neither counts as a result.", "The remaining notes are on the crystal's structure and ground state.", "The crystal lies 24 meV per atom above another structure of this formula, one from the Materials Project in space group C2/m."]}, "run_times": {"this_property": ["r²SCAN relaxation in a fixed cell, 9 runs (24 atoms, 140 k-points): from 17 s to 81 s (both of those: 6 steps) on 16 vCPUs, summing to 7.0 min.", "r²SCAN single point with band energies, 3 runs (24 atoms, 36 k-points, bands at 83 k-points): 22 to 29 s each on 16 vCPUs (Intel Xeon), summing to 79 s.", "Together these used 2.2 vCPU-hours."]}}